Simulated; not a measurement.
{"formula": "BiOBr", "space_group": "P4/nmm", "property": "the band gap in the modified Becke–Johnson potential, a semilocal stand-in for a hybrid", "method": {"name": "the mBJ potential, starting from the crystal as relaxed in r²SCAN+rVV10", "program": "VASP 6.6.1", "run_in": "mBJ", "in_general": "Tran and Blaha's potential (2009) is made for gaps. It is self-consistent on the ground state's structure and magnetic order, without spin–orbit coupling. In our tests against measured gaps, it erred by 0.2 eV without bias for 29 common s–p semiconductors, where r²SCAN was 0.55 too low. mBJ averaged 0.7 too low for wide-gap insulators, 0.4 for empty d shells and 1.3 for copper(I). Open d shells can be far off. VASP gives the potential and its levels, and our own scripts find the band edges.", "caveats": ["The authors of mBJ fitted its two parameters to the measured band gaps of 23 solids, and this crystal may have been among them."]}, "values": {"band_gap_in_mBJ_in_eV": 3.1, "excess_of_the_least_direct_gap_over_the_band_gap_in_mBJ_in_eV": 0.29}, "structure": {"origin_choice": 2, "cell": {"a": 3.919, "c": 8.161}, "sites": [["Bi", "2c", 0.25, 0.25, 0.1525], ["O", "2a", 0.75, 0.25, 0], ["Br", "2c", 0.25, 0.25, 0.6576]], "relaxed_in": "r²SCAN+rVV10", "starting_structure": "a measured one from the Crystallography Open Database"}, "notes_on_the_results": {"notes": ["Band gap in mBJ, by VASP, on the structure that r²SCAN+rVV10 gave: 3.10 eV, indirect, from a point near k = (0.39, 0, 0.5) to Z. The least direct gap is 3.39 eV, at Z. Here k is in the reciprocal axes of the conventional cell.", "The potential's strength c, which follows from the cell's mean of |∇ρ|/ρ, is 1.31. Becke and Johnson's own potential has c = 1.", "Band gap in r²SCAN+rVV10 itself, by our DFT code in the ground state: 2.51 eV, indirect, from a point near k = (0.4, 0, 0.5) to Z."]}, "run_times": {"this_calculation": ["VASP, mBJ ground state and band-edge search (6 atoms, 64 k-points): 5.0 min on 16 vCPUs (AMD EPYC)."]}}